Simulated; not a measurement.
{"formula": "V3SCl7", "space_group": "Cm", "property": "one free layer's structure and bands, and the energy to peel it off the crystal", "method": {"name": "r²SCAN+U+rVV10 (U = 1 eV on V), with HSE06 for the gap that is marked so", "program": "dft", "known_error": "Layers with moments or a Hubbard U are all but untested against measurement, and in our tests of r²SCAN+rVV10 on others its exfoliation energies lay within the wide scatter of measurements for three crystals and 35% under the one measurement for a fourth, the gaps of 11 monolayers were on average a fifth narrower than tunnelling spectra give on a substrate (which itself narrows them), and the ionisation energies of three dichalcogenides were within 0.15 eV of the usual values on a substrate, so that with the narrow gaps their affinities came out 0.4 to 0.6 eV too large, while wide-gap BN's ionisation energy was 1.5 eV too small. Those tests were all without HSE06."}, "notes": ["The gap is called direct or indirect in the zone of the layer's magnetic cell.", "Here k is in the reciprocal vectors of the layer's cell.", "The layer is polar, so its ionisation energies and affinities are for its lower face and then its upper one, by the heights in its structure.", "The layer's gap and levels depend on the Hubbard U, and on the program: in our tests on three such layers, two programs' gaps differed by 0.03 to 0.5 eV.", "The layer's values leave out spin–orbit coupling.", "The free layer keeps the order of spins that it has within the crystal, and no other was tried.", "The shortest contact between the crystal's layers is S–Cl.", "The layer was relaxed with about 14 Å of vacuum between its images, keeping its symmetry, and wasn't tested for distortions or unstable vibrations. Its cell is converged to about 0.3% by its stress, with any steps made between relaxations in fixed cells.", "The space group and the ground state are the bulk crystal's, as are the sizes of the errors in the later notes, though their warnings about the method hold for the layer too.", "The remaining notes are on the crystal's structure and ground state.", "In our tests on five chlorides and bromides, the gap in r²SCAN with a U was up to 1.5 eV too narrow.", "r²SCAN+U+rVV10 can choose the wrong magnetic order, or give one to a crystal that really has none.", "With a U, an order of the d orbitals can distort a crystal far more than it really does."], "caution": "Some of these results are doubtful; see the notes after them.", "values": {"exfoliation_energy_meV_per_Å2": 14.0, "exfoliation_energy_meV_per_atom": 53, "layer_band_gap_eV": 1.31, "layer_gap_is_direct": true, "layer_valence_top_at": "k = (0.5, 0)", "layer_conduction_bottom_at": "k = (0.5, 0)", "layer_band_gap_hse06_eV": 2.58, "layer_ionisation_energy_eV": [6.77, 6.99], "layer_electron_affinity_eV": [5.46, 5.68], "layer_step_in_vacuum_level_eV": 0.22, "layer_magnetic_order": "antiferromagnetic", "layer_thickness_between_outermost_nuclei_Å": 2.79, "layer_strain_when_freed_percent": {"least": 0.0, "greatest": 0.3}, "layer_spacing_in_the_crystal_Å": 5.75, "shortest_contact_between_layers_Å": 3.57}, "structure": {"free_layer": {"layer_group_in_its_standard_setting": "cm11", "cell": {"a": 6.984, "b": 12.04, "gamma": 90.72}, "columns": ["element", "x", "y", "height_Å", "moment_within_its_sphere_μB"], "atoms": [["V", 0.2431, 0.9194, 0.007, 1.71], ["V", 0.7431, 0.4194, 0.007, -1.71], ["V", 0.2582, 0.4211, 0.044, 1.71], ["V", 0.7582, 0.9211, 0.044, -1.71], ["V", 0.4981, 0.6599, 0.045, 1.72], ["V", 0.9981, 0.1599, 0.045, -1.72], ["S", 0.4969, 0.501, 1.393, -0.06], ["S", 0.9969, 0.001, 1.393, 0.06], ["Cl", 0.0012, 0.3326, -1.393, 0.0], ["Cl", 0.5012, 0.8326, -1.393, 0.0], ["Cl", 0.261, 0.5795, -1.386, -0.01], ["Cl", 0.761, 0.0795, -1.386, 0.01], ["Cl", 0.0012, 0.8396, -1.353, -0.01], ["Cl", 0.5012, 0.3396, -1.353, 0.01], ["Cl", 0.2429, 0.08, -1.352, -0.01], ["Cl", 0.7429, 0.58, -1.352, 0.01], ["Cl", 0.2546, 0.754, 1.283, -0.02], ["Cl", 0.7546, 0.254, 1.283, 0.02], ["Cl", 0.2436, 0.2524, 1.296, 0.0], ["Cl", 0.7436, 0.7524, 1.296, 0.0], ["Cl", 0.4967, 0.9964, 1.298, -0.01], ["Cl", 0.9967, 0.4965, 1.298, 0.01]], "relaxed_in": "r²SCAN+U+rVV10 (U = 1 eV on V)"}, "bulk_crystal": {"cell": {"a": 12.144, "b": 6.902, "c": 5.75, "beta": 90.56}, "sites": [["V", "2a", 0, 0, 0], ["V", "4b", 0.2432, 0.2386, 0.9935], ["S", "2a", 0.1629, 0, 0.7597], ["Cl", "2a", 0.3237, 0, 0.2411], ["Cl", "2a", 0.6653, 0, 0.7736], ["Cl", "2a", 0.8286, 0, 0.2412], ["Cl", "4b", 0.0815, 0.242, 0.2354], ["Cl", "4b", 0.4111, 0.2568, 0.775]], "relaxed_in": "r²SCAN+U+rVV10 (U = 1 eV on V)", "starting_structure": "a calculated one from the Alexandria database"}}, "ground_state": {"method": "r²SCAN+U+rVV10", "program": "dft", "energy_above_hull_meV_per_atom": 29, "magnetic_order": "antiferromagnetic"}, "notes_on_the_results": {"notes": ["Where the edges lie is less sure than the gap, since other valleys may come close.", "In HSE06, by the DFT code, at the same positions and without spin–orbit coupling or a dipole correction, the layer's gap is 2.58 eV. The crystal's gap in HSE06 is 2.50 eV.", "The cell given is the layer's magnetic one, with 2 times the area of its chemical cell.", "Its electrons with a Hubbard U keep the orbitals that they fill in the crystal.", "The remaining notes are on the crystal's structure and ground state.", "The crystal's relaxation began in space group P3m1 with 11 atoms in the primitive cell, and didn't keep that symmetry."]}, "run_times": {"this_property": ["r²SCAN+U+rVV10 single point, 9 runs (22 atoms, spin-polarised): from 18 s (40 k-points) to 30 s (8 k-points, cell with vacuum) on 16 vCPUs (AMD EPYC), summing to 3.5 min.", "r²SCAN+U+rVV10 relaxation in a fixed cell, 5 runs (22 atoms, 8 k-points, spin-polarised, cell with vacuum): from 38 s to 54 s (both of those: 5 steps) on 16 vCPUs (AMD EPYC), summing to 3.9 min.", "r²SCAN+U+rVV10 single point with band energies, 3 runs (22 atoms, 8 k-points, spin-polarised, cell with vacuum): from 60 s (bands at 15 k-points) to 2.7 min (bands at 60 k-points) on 16 vCPUs (AMD EPYC), summing to 5.2 min.", "HSE06 single point with band energies (22 atoms, 4 k-points, bands at 2 k-points, spin-polarised, cell with vacuum): 58 s on 32 vCPUs (AMD EPYC).", "HSE06 single point with band energies (22 atoms, 18 k-points, bands at 7 k-points, spin-polarised): 1.7 min on 16 vCPUs (AMD EPYC).", "Together these used 4.3 vCPU-hours."]}}